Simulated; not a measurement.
{"formula": "Y2VO4(AsO4)", "space_group": "I-4m2", "property": "quasiparticle band gap", "method": {"name": "G₀W₀ from r²SCAN with the DFT code's correction for the incomplete basis, without phonons or spin–orbit coupling, but for the values that name the coupling", "program": "The DFT code, with the basis correction from", "known_error": "In our tests on 28 compounds of Ti, V or Cr, G₀W₀ from r²SCAN with the basis correction and the self-energy's diagonal alone missed 9 measured band gaps by 0.3 eV on average (by 6% in the median) and by 0.9 at worst, and was too wide in 7 and too narrow in 2. It lay from 0.27 eV below to 2.61 eV above the 19 measured optical gaps, which excitons can lower, and differed from them by 32% in the median. Spin–orbit coupling was included in 24 of those tests."}, "notes": ["For the gap with spin–orbit coupling, each band edge is moved as the coupling moves it in r²SCAN.", "Excitons absorb light below this gap: by some tens of meV in a covalent semiconductor, by up to several tenths of an eV in an oxide, and by 1 to 4 eV where molecular ions or separate groups, such as NO₂⁻ or VO₄³⁻, hold them.", "Coordinates of k are in the reciprocal axes of the conventional cell."], "caution": "Some of these results are doubtful; see the notes after them.", "values": {"band_gap_eV": 5.78, "gap_type": "direct, or nearly so", "valence_top_at": "Γ", "conduction_bottom_at": "Γ", "least_direct_gap_eV": 5.78, "numerical_error_eV": 0.25, "quasiparticle_weight_at_valence_top": 0.76, "quasiparticle_weight_at_conduction_bottom": 0.76, "gap_between_the_same_states_in_r²SCAN_eV": 3.84, "gap_between_the_same_states_with_bare_exchange_eV": 16.0, "band_gap_with_spin_orbit_eV": 5.78, "least_direct_gap_with_spin_orbit_eV": 5.78}, "structure": {"cell": {"a": 7.099, "c": 6.291}, "sites": [["Y", "2a", 0, 0, 0], ["Y", "2c", 0, 0.5, 0.25], ["V", "2b", 0, 0, 0.5], ["As", "2d", 0, 0.5, 0.75], ["O", "8i", 0.1837, 0, 0.6747], ["O", "8i", 0.3187, 0, 0.0765]], "relaxed_in": "r²SCAN", "starting_structure": "a calculated one, made by putting other elements into a structure from the Materials Project or the Crystallography Open Database and relaxing it with the learned potential PET-OMat"}, "ground_state": {"method": "r²SCAN", "program": "dft", "energy_above_hull_meV_per_atom": 0, "band_gap_eV": 3.84, "magnetic_order": "none"}, "notes_on_the_results": {"notes": ["Other k-points, in another valley or along a flat band, lie so near an edge in energy that whether the gap is direct is too close to tell. Taken at face value, the valence band is 0.02 eV lower at a point near k = (0, 0, 0.25) than at Γ.", "On 45 k-points, with the screening and the empty bands cut off at 100 eV, G₀W₀'s gap is an unconverged 6.06 eV between the final edge states. Extrapolating the mesh, from 24 and 45 points, changes that by 0.00 eV. The DFT code's own correction for the incomplete basis, taken from two further runs on that finer mesh, one without it and one with it and with the program's own choice of bands and screening cutoff, changes it by −0.27 eV. The numerical error is about ±0.25 eV, mostly from the basis. The basis's share of that error isn't measured for this crystal, but is taken as 40% of the correction, and at least 0.25 eV.", "The compact d levels of V converge very slowly with the basis in GW, so where they form a band edge, the gap rests on the DFT code's correction for that basis, and may be off by a few tenths of an eV. Its accuracy isn't established for V, where the error may be larger.", "Spin–orbit coupling changes r²SCAN's gap by under 0.02 eV.", "As is usual, this G₀W₀ takes only the self-energy's diagonal, and linearises the quasiparticle equation. The weights Z are from the runs without the basis correction.", "The DFT code gives the quasiparticle levels and their correction for the basis, and our own scripts extrapolate them in k-points and interpolate them onto a denser mesh of k-points."]}, "run_times": {"this_property": ["G₀W₀@r²SCAN quasiparticle energies with their ground state, 2 runs (12 atoms, 409 bands, 100 eV screening cutoff): 60 s (24 k-points) and 99 s (45 k-points) on 4 vCPUs (Intel Xeon).", "r²SCAN single point with band energies (12 atoms, 4×4×4 k-mesh, bands at 12 k-points): 11 s on 4 vCPUs (Intel Xeon).", "G₀W₀@r²SCAN quasiparticle energies without the basis correction, with their ground state (12 atoms, 45 k-points, 409 bands, 100 eV screening cutoff): 91 s on 4 vCPUs (Intel Xeon).", "G₀W₀@r²SCAN quasiparticle energies with the basis correction, with their ground state (12 atoms, 45 k-points, 293 bands, 100 eV screening cutoff): 1.9 min on 4 vCPUs (Intel Xeon).", "r²SCAN+SOC single point with band energies (12 atoms, 4×4×4 k-mesh, with a search for the band edges over many further k-points): 12 s on 16 vCPUs (Intel Xeon).", "Together these used 28 vCPU-minutes."]}}